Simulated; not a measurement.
{"series": "Al0.75Sc0.25N with 3n Zr on cation sites and n cation vacancies, in a cell of 48 formula units, stress-free", "what_changes": "the number n", "about": "These values are gathered from the members' own records, and the series may have further members that aren't given here. A pair of members is compared in the methods that have both. The methods disagree on it if two put it in opposite orders, each by more than any stated margin, and it's otherwise too close to tell if one is within that margin. Signs are counted likewise. A percentage is null where the mean size is within the margin. Agreement between methods doesn't show that they're right.", "quantities": [{"quantity": "the rock salt phase's energy over the wurtzite phase's, in meV per formula unit", "methods_and_checks": ["DFT, from structures that the learned potential PET-MAD proposed. Each semilocal functional has its own relaxations, and any other method is a single point on those of r²SCAN+rVV10. Rock salt's cations are always quasi-random. The nearest checks against measurements follow, for r²SCAN+rVV10. The dopant's share past which rock salt is lower than wurtzite, against where it first appears in films: 33% off on 4 values (mark 25%). This missed our marks. It's 49% against 35 to 40% in AlScN, 37% against 58% in ZnMgO, and 19% against 30% in AlCrN."], "members": [{"member": "n = 0 (Al36Sc12N48)", "r²SCAN+rVV10": 157.7, "r²SCAN": 202.4, "PBEsol": 74.5, "LDA": 53.4, "HSE06": 160.3}, {"member": "n = 1 (Al32Sc12Zr3N48)", "r²SCAN+rVV10": 119.2, "r²SCAN": 163.0, "PBEsol": 41.0, "LDA": 21.1, "HSE06": 124.9}, {"member": "n = 2 (Al28Sc12Zr6N48)", "r²SCAN+rVV10": 69.3, "r²SCAN": 111.4, "PBEsol": 1.2, "LDA": -17.8, "HSE06": 78.8}, {"member": "n = 3 (Al24Sc12Zr9N48)", "r²SCAN+rVV10": 11.2, "r²SCAN": 51.5, "PBEsol": -41.1, "LDA": -59.9, "HSE06": 27.9}], "agreement": {"margin": 2.0, "all methods": {"on_each_member's_sign": {"agree": 2, "disagree": 2}, "on_each_pair's_order": {"agree": 6, "disagree": 0}}, "r²SCAN against r²SCAN+rVV10": {"on_each_member's_sign": {"agree": 4, "disagree": 0}, "on_each_pair's_order": {"agree": 6, "disagree": 0}, "mean_difference": 42.7, "mean_absolute_difference_as_percent_of_the_mean_size": 47.8, "mean_absolute_difference_in_changes_between_members_as_percent_of_their_mean_size": 3.0}, "PBEsol against r²SCAN+rVV10": {"on_each_member's_sign": {"agree": 2, "disagree": 1, "too_close_to_tell": 1}, "on_each_pair's_order": {"agree": 6, "disagree": 0}, "mean_difference": -70.4, "mean_absolute_difference_as_percent_of_the_mean_size": 78.8, "mean_absolute_difference_in_changes_between_members_as_percent_of_their_mean_size": 21.0}, "LDA against r²SCAN+rVV10": {"on_each_member's_sign": {"agree": 2, "disagree": 2}, "on_each_pair's_order": {"agree": 6, "disagree": 0}, "mean_difference": -90.1, "mean_absolute_difference_as_percent_of_the_mean_size": 100.9, "mean_absolute_difference_in_changes_between_members_as_percent_of_their_mean_size": 22.6}, "HSE06 against r²SCAN+rVV10": {"on_each_member's_sign": {"agree": 4, "disagree": 0}, "on_each_pair's_order": {"agree": 6, "disagree": 0}, "mean_difference": 8.63, "mean_absolute_difference_as_percent_of_the_mean_size": 9.7, "mean_absolute_difference_in_changes_between_members_as_percent_of_their_mean_size": 9.4}}}, {"quantity": "the wurtzite phase's gap, in eV", "methods_and_checks": ["DFT, from structures that the learned potential PET-MAD proposed. Each semilocal functional has its own relaxations, and any other method is a single point on those of r²SCAN+rVV10. The gap counts a defect's level. The nearest checks against measurements follow. The HSE06 gap, against AlScN, AlBN, AlYN and ZnMgO films: 12% off on 13 values (mark 10%); the changes are 39% off; 7 of 8 go the right way. This missed our marks."], "members": [{"member": "n = 0 (Al36Sc12N48)", "r²SCAN+rVV10": 3.93, "r²SCAN": 3.97, "PBEsol": 3.43, "LDA": 3.4, "HSE06": 4.81}, {"member": "n = 1 (Al32Sc12Zr3N48)", "r²SCAN+rVV10": 2.78, "r²SCAN": 2.79, "PBEsol": 2.4, "LDA": 2.37, "HSE06": 3.59}, {"member": "n = 2 (Al28Sc12Zr6N48)", "r²SCAN+rVV10": 2.81, "r²SCAN": 2.83, "PBEsol": 2.38, "LDA": 2.35, "HSE06": 3.59}, {"member": "n = 3 (Al24Sc12Zr9N48)", "r²SCAN+rVV10": 2.24, "r²SCAN": 2.31, "PBEsol": 1.71, "LDA": 1.64, "HSE06": 2.97}], "agreement": {"margin": 0.03, "all methods": {"on_each_member's_sign": {"agree": 4, "disagree": 0}, "on_each_pair's_order": {"agree": 5, "disagree": 0, "too_close_to_tell": 1}}, "r²SCAN against r²SCAN+rVV10": {"on_each_member's_sign": {"agree": 4, "disagree": 0}, "on_each_pair's_order": {"agree": 5, "disagree": 0, "too_close_to_tell": 1}, "mean_difference": 0.035, "mean_absolute_difference_as_percent_of_the_mean_size": 1.2, "mean_absolute_difference_in_changes_between_members_as_percent_of_their_mean_size": 3.9}, "PBEsol against r²SCAN+rVV10": {"on_each_member's_sign": {"agree": 4, "disagree": 0}, "on_each_pair's_order": {"agree": 5, "disagree": 0, "too_close_to_tell": 1}, "mean_difference": -0.46, "mean_absolute_difference_as_percent_of_the_mean_size": 15.6, "mean_absolute_difference_in_changes_between_members_as_percent_of_their_mean_size": 10.2}, "LDA against r²SCAN+rVV10": {"on_each_member's_sign": {"agree": 4, "disagree": 0}, "on_each_pair's_order": {"agree": 5, "disagree": 0, "too_close_to_tell": 1}, "mean_difference": -0.5, "mean_absolute_difference_as_percent_of_the_mean_size": 17.0, "mean_absolute_difference_in_changes_between_members_as_percent_of_their_mean_size": 12.5}, "HSE06 against r²SCAN+rVV10": {"on_each_member's_sign": {"agree": 4, "disagree": 0}, "on_each_pair's_order": {"agree": 5, "disagree": 0, "too_close_to_tell": 1}, "mean_difference": 0.8, "mean_absolute_difference_as_percent_of_the_mean_size": 27.2, "mean_absolute_difference_in_changes_between_members_as_percent_of_their_mean_size": 9.4}}}, {"quantity": "the barrier to uniform reversal by the layered hexagonal structure, in meV per formula unit", "methods_and_checks": ["DFT, from structures that the learned potential PET-MAD proposed. Each semilocal functional has its own relaxations, and any other method is a single point on those of r²SCAN+rVV10. A barrier is its top over the starting state, so it leaves out the larger climb from any lower structure on the way. Barriers have no measured values. The nearest checks against measurements follow, for r²SCAN+rVV10. The steepest slope of a uniform reversal's energy against its polarisation, in stress-free cells, against alloy films' coercive fields: 4.0 times as large on 9 values (mark 50%). This missed our marks. In clamped AlScN it's 6 times. Films switch by nuclei and moving walls. That slope's relative changes, against those of coercive fields: the changes are 39% off; 12 of 14 go the right way. This met our marks."], "members": [{"member": "n = 0 (Al36Sc12N48)", "r²SCAN+rVV10": 117.4, "r²SCAN": 126.8, "PBEsol": 85.4, "LDA": 79.8, "HSE06": 115.3}, {"member": "n = 1 (Al32Sc12Zr3N48)", "r²SCAN+rVV10": 88.4, "r²SCAN": 96.7, "PBEsol": 57.5, "LDA": 53.2, "HSE06": 84.9}, {"member": "n = 2 (Al28Sc12Zr6N48)", "r²SCAN+rVV10": 77.8, "r²SCAN": 84.4, "PBEsol": 50.7, "LDA": 47.9, "HSE06": 74.2}, {"member": "n = 3 (Al24Sc12Zr9N48)", "note": "No value, as the reversed state had 4 of its 24 columns turn back."}], "agreement": {"margin": 2.0, "all methods": {"on_each_member's_sign": {"agree": 3, "disagree": 0}, "on_each_pair's_order": {"agree": 3, "disagree": 0}}, "r²SCAN against r²SCAN+rVV10": {"on_each_member's_sign": {"agree": 3, "disagree": 0}, "on_each_pair's_order": {"agree": 3, "disagree": 0}, "mean_difference": 8.1, "mean_absolute_difference_as_percent_of_the_mean_size": 8.6, "mean_absolute_difference_in_changes_between_members_as_percent_of_their_mean_size": 7.1}, "PBEsol against r²SCAN+rVV10": {"on_each_member's_sign": {"agree": 3, "disagree": 0}, "on_each_pair's_order": {"agree": 3, "disagree": 0}, "mean_difference": -30.0, "mean_absolute_difference_as_percent_of_the_mean_size": 31.7, "mean_absolute_difference_in_changes_between_members_as_percent_of_their_mean_size": 12.4}, "LDA against r²SCAN+rVV10": {"on_each_member's_sign": {"agree": 3, "disagree": 0}, "on_each_pair's_order": {"agree": 3, "disagree": 0}, "mean_difference": -34.2, "mean_absolute_difference_as_percent_of_the_mean_size": 36.2, "mean_absolute_difference_in_changes_between_members_as_percent_of_their_mean_size": 19.4}, "HSE06 against r²SCAN+rVV10": {"on_each_member's_sign": {"agree": 3, "disagree": 0}, "on_each_pair's_order": {"agree": 3, "disagree": 0}, "mean_difference": -3.07, "mean_absolute_difference_as_percent_of_the_mean_size": 3.2, "mean_absolute_difference_in_changes_between_members_as_percent_of_their_mean_size": 3.8}}}, {"quantity": "the barrier on the lowest free path found, in meV per formula unit", "methods_and_checks": ["DFT, from structures that the learned potential PET-MAD proposed. Each semilocal functional has its own relaxations, and any other method is a single point on those of r²SCAN+rVV10. A barrier is its top over the starting state, so it leaves out the larger climb from any lower structure on the way. On a free path the rows of atoms needn't reverse in step, so its barrier depends on the cell's size. The main method is r²SCAN+rVV10. The other methods have only the saddle that is highest in the main one. Barriers have no measured values. The nearest checks against measurements follow, for r²SCAN+rVV10. The steepest slope of a uniform reversal's energy against its polarisation, in stress-free cells, against alloy films' coercive fields: 4.0 times as large on 9 values (mark 50%). This missed our marks. In clamped AlScN it's 6 times. Films switch by nuclei and moving walls. That slope's relative changes, against those of coercive fields: the changes are 39% off; 12 of 14 go the right way. This met our marks."], "members": [{"member": "n = 0 (Al36Sc12N48)", "r²SCAN+rVV10": 75.2, "r²SCAN": 73.2, "PBEsol": 71.4, "LDA": 73.4, "HSE06": 72.3}, {"member": "n = 1 (Al32Sc12Zr3N48)", "r²SCAN+rVV10": 53.1, "r²SCAN": 52.8, "PBEsol": 46.7, "LDA": 46.4, "HSE06": 50.1}, {"member": "n = 2 (Al28Sc12Zr6N48)", "note": "Its own record lists a doubt. The structure found as the free path's top lies no higher than an end of its path in LDA (27.4 meV per formula unit), so it's no top there, and isn't given as a barrier.", "r²SCAN+rVV10": 39.7, "r²SCAN": 41.5, "PBEsol": 28.9, "HSE06": 37.3}, {"member": "n = 3 (Al24Sc12Zr9N48)", "note": "No value, for a reason that its own record gives."}], "agreement": {"margin": 2.0, "all methods": {"on_each_member's_sign": {"agree": 3, "disagree": 0}, "on_each_pair's_order": {"agree": 3, "disagree": 0}}, "r²SCAN against r²SCAN+rVV10": {"on_each_member's_sign": {"agree": 3, "disagree": 0}, "on_each_pair's_order": {"agree": 3, "disagree": 0}, "mean_difference": -0.167, "mean_absolute_difference_as_percent_of_the_mean_size": 2.4, "mean_absolute_difference_in_changes_between_members_as_percent_of_their_mean_size": 10.7}, "PBEsol against r²SCAN+rVV10": {"on_each_member's_sign": {"agree": 3, "disagree": 0}, "on_each_pair's_order": {"agree": 3, "disagree": 0}, "mean_difference": -7.0, "mean_absolute_difference_as_percent_of_the_mean_size": 12.5, "mean_absolute_difference_in_changes_between_members_as_percent_of_their_mean_size": 19.7}, "HSE06 against r²SCAN+rVV10": {"on_each_member's_sign": {"agree": 3, "disagree": 0}, "on_each_pair's_order": {"agree": 3, "disagree": 0}, "mean_difference": -2.77, "mean_absolute_difference_as_percent_of_the_mean_size": 4.9, "mean_absolute_difference_in_changes_between_members_as_percent_of_their_mean_size": 1.7}, "LDA against r²SCAN+rVV10": {"on_each_member's_sign": {"agree": 2, "disagree": 0}, "on_each_pair's_order": {"agree": 1, "disagree": 0}, "mean_difference": -4.25, "mean_absolute_difference_as_percent_of_the_mean_size": 6.6, "mean_absolute_difference_in_changes_between_members_as_percent_of_their_mean_size": 22.2}}}, {"quantity": "the polarisation that reverses by the layered hexagonal structure, in μC/cm²", "methods_and_checks": ["DFT, from structures that the learned potential PET-MAD proposed. Each semilocal functional has its own relaxations, and any other method is a single point on those of r²SCAN+rVV10. The nearest checks against measurements follow, for r²SCAN+rVV10. The polarisation, against the remanent one of AlScN, AlBN, AlYN, AlGdN, GaScN and ZnMgO films: 7% off on 15 values (mark 10%); the changes are 37% off; 6 of 6 go the right way. This met our marks."], "members": [{"member": "n = 0 (Al36Sc12N48)", "r²SCAN+rVV10": 116.9, "r²SCAN": 117.3, "PBEsol": 115.6, "LDA": 116.6}, {"member": "n = 1 (Al32Sc12Zr3N48)", "r²SCAN+rVV10": 101.5, "r²SCAN": 102.4, "PBEsol": 99.1, "LDA": 99.3}, {"member": "n = 2 (Al28Sc12Zr6N48)", "r²SCAN+rVV10": 90.4, "r²SCAN": 91.9, "PBEsol": 86.1, "LDA": 84.8}, {"member": "n = 3 (Al24Sc12Zr9N48)", "note": "No value, as the reversed state had 4 of its 24 columns turn back."}], "agreement": {"margin": 0.3, "all methods": {"on_each_member's_sign": {"agree": 3, "disagree": 0}, "on_each_pair's_order": {"agree": 3, "disagree": 0}}, "r²SCAN against r²SCAN+rVV10": {"on_each_member's_sign": {"agree": 3, "disagree": 0}, "on_each_pair's_order": {"agree": 3, "disagree": 0}, "mean_difference": 0.933, "mean_absolute_difference_as_percent_of_the_mean_size": 0.9, "mean_absolute_difference_in_changes_between_members_as_percent_of_their_mean_size": 4.2}, "PBEsol against r²SCAN+rVV10": {"on_each_member's_sign": {"agree": 3, "disagree": 0}, "on_each_pair's_order": {"agree": 3, "disagree": 0}, "mean_difference": -2.67, "mean_absolute_difference_as_percent_of_the_mean_size": 2.6, "mean_absolute_difference_in_changes_between_members_as_percent_of_their_mean_size": 11.3}, "LDA against r²SCAN+rVV10": {"on_each_member's_sign": {"agree": 3, "disagree": 0}, "on_each_pair's_order": {"agree": 3, "disagree": 0}, "mean_difference": -2.7, "mean_absolute_difference_as_percent_of_the_mean_size": 2.6, "mean_absolute_difference_in_changes_between_members_as_percent_of_their_mean_size": 20.0}}}]}